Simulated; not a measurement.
{"formula": "C5H6N6S4", "space_group": "P-1", "property": "band gap under pressure", "method": {"name": "r²SCAN+rVV10, from cells of slightly less and more volume with the shape and atoms relaxed, at 0 K", "program": "dft", "known_error": "In our tests of r²SCAN on nine mostly stiff crystals without moments, the gap's dE/d ln V was on average 1.0 eV from the measured one and its dE/dP 7 meV per GPa, though a soft crystal's error per GPa can be many times that."}, "notes": ["Its molecules, chains or layers are only weakly bound to one another, so the modulus, and any slope per GPa, is rough.", "The remaining notes are on the crystal's structure and ground state.", "In a crystal of molecules, the gap in r²SCAN+rVV10 was typically 35 to 45% narrower than by G₀W₀ in our tests."], "structure": {"cell": {"a": 5.373, "b": 7.089, "c": 13.403, "alpha": 82.73, "beta": 88.88, "gamma": 75.85}, "sites": [["C", "2i", 0.0946, 0.3148, 0.3279], ["C", "2i", 0.1324, 0.0621, 0.7641], ["C", "2i", 0.1437, 0.8043, 0.3784], ["C", "2i", 0.1693, 0.1853, 0.9492], ["C", "2i", 0.1799, 0.5013, 0.8089], ["H", "2i", 0.0382, 0.7578, 0.0587], ["H", "2i", 0.2128, 0.1286, 0.0282], ["H", "2i", 0.2244, 0.1739, 0.4644], ["H", "2i", 0.2828, 0.6837, 0.5178], ["H", "2i", 0.4405, 0.1256, 0.3648], ["H", "2i", 0.505, 0.6549, 0.4193], ["N", "2i", 0.0973, 0.1198, 0.5972], ["N", "2i", 0.1417, 0.5994, 0.6444], ["N", "2i", 0.2522, 0.0464, 0.679], ["N", "2i", 0.2776, 0.211, 0.3917], ["N", "2i", 0.2919, 0.4965, 0.7219], ["N", "2i", 0.3322, 0.7216, 0.4449], ["S", "2i", 0.1373, 0.3572, 0.1984], ["S", "2i", 0.194, 0.8281, 0.2493], ["S", "2i", 0.2776, 0.9736, 0.8813], ["S", "2i", 0.3266, 0.3858, 0.9227]], "relaxed_in": "r²SCAN+rVV10", "starting_structure": "a measured one from the Crystallography Open Database"}, "values": {"gap_slope_with_pressure_meV_per_GPa": -122, "gap_slope_with_log_volume_eV": 1.77, "least_direct_gap_slope_with_log_volume_eV": 1.73, "hydrostatic_bulk_modulus_GPa": 14.5}, "ground_state": {"method": "r²SCAN+rVV10", "program": "dft", "energy_above_hull_meV_per_atom": 240, "band_gap_eV": 2.61, "magnetic_order": "none"}, "notes_on_the_results": {"notes": ["With 2% less and more volume (steps of 0.02 in ln V), and the shape and atoms relaxed, the pressure changes by +0.31 and −0.27 GPa, which is a bulk modulus of 14.5 GPa. Each 1% of volume changes a by 0.23%, b by 0.60% and c by 0.21%, and the angles too.", "The r²SCAN+rVV10 gap changes by −35 meV when squeezed and by +36 meV when stretched, so dE/d ln V is 1.77 eV and dE/dP is −122.0 meV per GPa.", "The least direct gap changes by −34 meV when squeezed and by +36 meV when stretched, so its dE/d ln V is 1.73 eV and its dE/dP is −119.7 meV per GPa.", "The remaining notes are on the crystal's structure and ground state.", "Its volume ends 5% smaller than in the measured structure from which it began. The calculation leaves out thermal and zero-point expansion."]}, "run_times": {"this_property": ["r²SCAN+rVV10 relaxation in a fixed cell, 11 runs (42 atoms, 100 k-points): from 25 s (5 steps) to 2.3 min (9 steps) on 16 vCPUs, summing to 15 min.", "r²SCAN+rVV10 single point with band energies, 3 runs (42 atoms, 24 k-points, bands at 56 k-points): 12 to 21 s each on 16 vCPUs (Intel Xeon), summing to 48 s.", "Together these used 4.1 vCPU-hours."]}}